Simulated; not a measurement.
{"formula": "Zr6In2N", "space_group": "Fm-3m", "property": "electric field gradients and quadrupole couplings", "method": {"name": "r²SCAN", "program": "dft", "known_error": "In our tests on 74 crystals, none a known magnet or with a U, 83 quadrupole couplings lay typically 10% from the measured ones, but small ones can be far off, and in four salts with nearly degenerate d orbitals Fe's Mössbauer splittings were mostly 1.6 to 3 times too large."}, "notes": ["The gradients are for atoms at rest. Vzz is the tensor's principal value of largest size. A coupling is the size of eQVzz/h, for the isotope's tabulated quadrupole moment Q (Stone, IAEA, INDC(NDS)-0833, 2021).", "Spin–orbit coupling is left out, which can move the gradients at and beside In. In our tests it moved some heavy elements' by next to nothing, and Bi's in Bi₂Se₃ by over half.", "The gradients are those of the magnetic state, whose order, uneven filling of the orbitals or slight distortion can give a site a gradient or an asymmetry that the structure's symmetry forbids. Where it makes a site's atoms differ, the largest is given. An NQR line leaves out the hyperfine field of that order, which would split it."], "caution": "The crystal's structure or ground state is in some doubt; see the notes after the results.", "structure": {"cell": {"a": 9.006}, "sites": [["Zr", "24e", 0.2526, 0, 0], ["In", "8c", 0.25, 0.25, 0.25], ["N", "4a", 0, 0, 0]], "relaxed_in": "r²SCAN", "starting_structure": "a calculated one from the Alexandria database"}, "values": {"sites": {"Zr": {"Vzz_1e21_V_per_m2": -13.6, "asymmetry": 0.0, "Vzz_axis": "along ⟨100⟩ (towards a neighbouring N)", "isotope": "91Zr", "quadrupole_coupling_size_MHz": 57.7, "highest_NQR_line_MHz": 17.3}, "In": {"Vzz_1e21_V_per_m2": 0.0}, "N": {"Vzz_1e21_V_per_m2": 0.0}}}, "ground_state": {"method": "r²SCAN", "program": "dft", "energy_above_hull_meV_per_atom": 79, "magnetic_order": "ferromagnetic", "kind_of_order_is_decided_in_this_method": false}, "notes_on_the_results": {"notes": ["Among the atoms of Zr, Vzz lies along 3 different directions.", "The remaining notes are on the crystal's structure and ground state.", "The magnetic order is undecided, since the lowest states are too close to rank with confidence. DFT often gives a metal weak moments that the real one lacks, so this one's may not be real."]}, "run_times": {"this_property": ["r²SCAN single point with electric field gradients (9 atoms, 13×13×13 k-mesh, spin-polarised): 17 s on 16 vCPUs (AMD EPYC).", "r²SCAN single point with electric field gradients (9 atoms, 1,024 k-points, spin-polarised): 36 s on 4 vCPUs (AMD EPYC).", "Together these used 6.9 vCPU-minutes."]}}